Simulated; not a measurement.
{"material": "amorphous Co₈₅Nb₁₀Zr₅", "nominal_atomic_percent": {"Co": 85, "Nb": 10, "Zr": 5}, "how_its_cells_were_made": "The learned potential PET-OMat-S 1.0 cooled 4 melts of about 100 atoms (starting temperature 1600 to 1900 K) at 13 to 15 K/ps, with its pressure corrected to DFT's, to 45% of their starting temperature, and then to 300 K in a few ps. VASP, in r²SCAN at one k-point, with collinear spin from a ferromagnetic start, then relaxed each glass's atoms and volume at 0 K. So fast a quench leaves more disorder than a real glass has, and the composition may really crystallise or unmix.", "cell": "Number 1 of 4. One cell's values scatter about the glass's.", "atoms_in_the_cell": {"Co": 84, "Nb": 10, "Zr": 5}, "structure": {"method": "A learned potential's quench, relaxed in r²SCAN by VASP.", "cubic_cell_side_angstrom": 10.635, "positions_angstrom": {"Co": [[4.68, 1.02, 9.07], [8.15, 7.6, 0.29], [6.47, 7.72, 2.21], [6.67, 1.25, 1.87], [8.2, 5.36, 9.69], [3.62, 6.57, 9.39], [6.9, 9.94, 3.38], [1.85, 9.23, 10.56], [9.96, 2.91, 4.59], [1.17, 7.65, 1.7], [5.15, 7.82, 8.15], [7.85, 9.75, 1.28], [9.58, 7.42, 9.18], [5.73, 5.32, 2.2], [10.42, 10.31, 2.51], [1.59, 1.24, 3.45], [0.65, 2.99, 10.6], [2.65, 5.15, 5.18], [5.26, 9.91, 1.45], [8.46, 4.72, 5.44], [0.05, 0.66, 9.57], [9.18, 2.92, 9.17], [4.04, 10.43, 7.21], [10.18, 9.07, 0.39], [1.33, 3.77, 3.85], [7.43, 6.05, 3.9], [5.32, 10.43, 5.16], [6.11, 6.33, 10.63], [0.8, 4.71, 1.82], [4.23, 9.41, 9.69], [5.67, 5.44, 8.52], [7.6, 0.1, 5.64], [1.27, 2.54, 5.9], [2.84, 2.55, 9.81], [3.89, 6.38, 6.83], [5.16, 3.19, 2.58], [7.34, 7.32, 8.6], [6.27, 1.65, 4.14], [0.29, 5.09, 5.7], [1.75, 7.25, 5.67], [1.24, 7.1, 9.75], [0.3, 6.89, 7.42], [1.33, 0.43, 7.0], [10.55, 0.65, 4.95], [4.77, 8.85, 3.49], [8.9, 5.79, 7.44], [2.46, 9.73, 2.3], [4.88, 2.0, 0.58], [3.13, 2.05, 7.37], [1.99, 5.11, 10.63], [1.1, 0.74, 0.94], [0.11, 9.27, 8.55], [9.38, 4.03, 0.79], [9.66, 5.04, 3.32], [0.71, 8.72, 3.92], [2.89, 7.56, 3.68], [2.34, 0.35, 9.04], [8.69, 8.48, 7.0], [4.99, 3.22, 8.75], [6.5, 0.37, 10.29], [9.85, 3.5, 7.02], [7.01, 8.21, 5.02], [3.37, 0.35, 0.55], [7.88, 5.63, 1.53], [6.25, 8.65, 10.33], [8.64, 0.93, 3.42], [10.51, 4.94, 9.12], [4.72, 4.29, 6.57], [8.05, 2.36, 5.75], [10.16, 6.26, 0.59], [9.16, 9.41, 4.72], [7.32, 1.59, 8.52], [0.83, 2.41, 8.3], [0.93, 6.28, 3.64], [9.53, 6.99, 5.28], [8.48, 9.73, 9.43], [6.67, 6.29, 6.43], [0.29, 9.08, 6.21], [7.28, 3.93, 7.52], [6.31, 3.98, 4.92], [4.3, 0.78, 3.0], [4.7, 8.31, 5.87], [3.09, 5.24, 2.6], [10.45, 2.45, 2.33]], "Nb": [[3.7, 2.82, 4.61], [5.61, 1.89, 6.63], [4.32, 4.55, 0.21], [4.91, 6.15, 4.33], [2.63, 2.74, 1.78], [6.9, 3.4, 10.57], [9.37, 0.61, 7.36], [7.83, 3.34, 2.89], [6.47, 9.83, 7.74], [8.96, 1.29, 0.6]], "Zr": [[2.29, 4.62, 7.94], [2.7, 10.12, 4.97], [9.16, 7.79, 2.72], [2.52, 8.47, 7.86], [3.87, 7.54, 1.17]]}}, "density": {"method": "The volume that VASP's r²SCAN gave after the learned potential's quench.", "known_error": "Against 31 measured amorphous metals it was 3% high on average, and its root-mean-square error in a change was 9%.", "g_per_cm3": 8.75}}